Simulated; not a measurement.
{"formula": "TiV", "space_group": "Pm", "property": "orbital make-up of the electronic states", "method": {"name": "r²SCAN, with Löwdin's projections of the states", "program": "our DFT code", "known_error": "In our tests on 61 crystals, our DFT code and VASP agreed within 0.05 eV on a centre and 1 point on a share nine times in ten, but another choice of orbitals often changes a share by 10 to 60% of itself, and typically moves a centre by 0.1 eV, or by 0.3 for an early metal's d and 0.7 for a metal's p."}, "notes": ["Our DFT code projects the states on free atoms' orbitals, made orthogonal by Löwdin's method, and our own script averages over energy, so counts and shares are approximate.", "A shell's centre is the mean energy of the middle 80% of its filled states, over all its element's atoms, and its marks are the means around their 10% and 90% points. Its count includes its share of the bonds, so a formally empty shell has one too.", "Energies are from the Fermi level, and states are counted down to −17 eV. A shell may have gaps between its marks, so its centre is a mean and needn't be a level. Weight in a distant band can pull a mark far out, and the centre too.", "Densities of states are of both spins, and are converged to about 5%, except beside narrow peaks and in dips. Those at the Fermi level are averaged over about 0.1 eV, so beside a steep edge they take in its tail.", "The rest of the states lies in shells that aren't named, such as most elements' outer s, or in no orbital, as between the atoms. Most metals' empty p shells aren't projected on, so their neighbours' counts and shares take in part of that weight.", "The remaining notes are on the crystal's structure and ground state.", "A non-collinear magnetic order, of which none was calculated, may be lower.", "r²SCAN can give a metal moments that are too large, or that the real one lacks, and can choose the wrong order.", "r²SCAN's large moments on V made several metals' volumes over 5% too large in our tests."], "values": {"filled_shells": {"Ti 3d": {"electrons_per_atom": 3.0, "centre_eV": -1.31, "lower_mark_eV": -2.7, "upper_mark_eV": -0.3}, "V 3d": {"electrons_per_atom": 3.9, "centre_eV": -1.5, "lower_mark_eV": -2.6, "upper_mark_eV": -0.5}}, "states_at_the_fermi_level_per_eV_per_atom": 0.92, "mean_states_per_eV_per_atom_in_ranges_from_the_fermi_level": {"−1.5 to 0 eV": 1.48, "−0.3 to 0 eV": 1.07, "0 to 0.3 eV": 1.03, "0 to 1.5 eV": 1.03}, "shares_at_the_fermi_level_percent": {"Ti 3d": 51, "V 3d": 32, "the rest": 17}, "states_at_the_fermi_level_per_eV_per_atom_of_its_element": {"Ti 3d": 0.94, "V 3d": 0.59}}, "structure": {"cell": {"a": 5.261, "b": 4.494, "c": 6.879, "beta": 101.66}, "sites": [["Ti", "1a", 0, 0, 0], ["Ti", "1a", 0.1856, 0, 0.42], ["Ti", "1a", 0.5732, 0, 0.1915], ["Ti", "1b", 0.6761, 0.5, 0.9022], ["Ti", "1b", 0.8663, 0.5, 0.3294], ["V", "1a", 0.3814, 0, 0.8015], ["V", "1a", 0.7805, 0, 0.6094], ["V", "1b", 0.0875, 0.5, 0.7145], ["V", "1b", 0.2769, 0.5, 0.1085], ["V", "1b", 0.4684, 0.5, 0.5137]], "relaxed_in": "r²SCAN", "starting_structure": "a calculated one from the Open Quantum Materials Database"}, "ground_state": {"method": "r²SCAN", "program": "our DFT code", "energy_above_hull_meV_per_atom": 34, "magnetic_order": "antiferromagnetic"}, "notes_on_the_results": {"notes": ["Within 1.5 eV of the Fermi level the density of states, per eV and atom and averaged over about 0.1 eV, is highest (1.94) at −1.35 eV. It stays above half of that from −2.58 to −0.08 eV, which reaches beyond those 1.5 eV. Within 1.5 eV of the Fermi level it is lowest (0.73) at +1.25 eV."]}, "run_times": {"this_property": ["Our DFT code, r²SCAN single point with density of states (20 atoms, 160 k-points, 1,080-point k-mesh for the density of states, spin-polarised): 3.6 min on 16 vCPUs (AMD EPYC)."]}}